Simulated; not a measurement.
{"material": "amorphous In₁₈Te₇₀Se₁₂", "nominal_atomic_percent": {"In": 18.0, "Se": 12.0, "Te": 70.0}, "how_its_cells_were_made": "A learned potential (a NEP) cooled 6 melts of about 100 atoms (starting temperature 1200 K) at 0.7 K/ps, under 0.3 GPa, and another, PET-MAD, annealed them. VASP, in r²SCAN+rVV10 without spin, then relaxed each glass's atoms and volume at 0 K. The melts were cooled under a load, which was chosen to bring six trial glasses near their measured densities. So fast a quench leaves more disorder than a real glass has, and the composition may really crystallise or unmix.", "cell": "Number 6 of 6. One cell's values scatter about the glass's.", "atoms_in_the_cell": {"In": 18, "Se": 12, "Te": 70}, "structure": {"method": "A learned potential's quench, last relaxed in r²SCAN+rVV10 by our DFT code.", "cubic_cell_side_angstrom": 15.21, "positions_angstrom": {"In": [[12.26, 3.53, 1.61], [12.19, 3.69, 13.19], [14.29, 2.7, 4.38], [15.14, 12.43, 2.32], [6.44, 2.96, 2.49], [14.23, 0.83, 0.33], [5.85, 2.24, 12.98], [4.25, 5.15, 11.06], [3.57, 12.82, 2.66], [2.64, 14.57, 14.35], [5.33, 1.98, 8.89], [6.99, 11.55, 0.62], [6.1, 13.68, 12.74], [4.22, 4.69, 15.01], [9.59, 12.84, 3.08], [9.66, 2.09, 4.87], [9.97, 12.45, 14.09], [9.37, 0.43, 10.53]], "Se": [[5.11, 0.18, 14.68], [8.81, 1.89, 2.45], [11.73, 1.76, 14.93], [8.6, 13.68, 0.79], [3.36, 3.43, 12.82], [7.86, 0.5, 12.65], [6.76, 3.84, 14.85], [6.42, 3.67, 10.65], [1.73, 14.45, 1.6], [14.88, 2.93, 1.8], [11.8, 3.69, 4.18], [1.79, 11.83, 4.25]], "Te": [[3.45, 12.32, 12.74], [3.62, 2.95, 1.89], [12.31, 7.43, 6.77], [13.11, 13.55, 0.68], [2.63, 7.08, 14.69], [9.97, 3.85, 11.48], [7.33, 12.86, 4.91], [10.69, 15.04, 6.14], [5.66, 1.49, 4.97], [11.25, 7.0, 11.69], [9.79, 7.59, 9.23], [6.02, 3.81, 6.7], [7.09, 5.64, 3.44], [1.63, 9.15, 3.22], [12.04, 5.82, 0.01], [9.3, 5.91, 1.47], [11.45, 9.72, 12.09], [5.29, 9.67, 8.73], [11.28, 2.24, 9.57], [0.67, 1.09, 13.27], [5.62, 10.34, 4.66], [11.91, 14.29, 3.68], [14.01, 8.27, 0.7], [3.97, 11.19, 6.82], [2.4, 1.01, 4.93], [8.91, 11.69, 9.32], [13.5, 14.84, 12.05], [8.68, 3.18, 7.37], [8.22, 8.36, 6.71], [4.35, 7.74, 12.25], [2.92, 5.32, 8.6], [13.37, 5.88, 9.96], [3.52, 0.7, 10.92], [14.91, 11.39, 13.16], [5.1, 7.0, 7.73], [2.87, 13.32, 10.14], [4.25, 11.12, 0.54], [10.58, 10.24, 3.16], [14.66, 4.31, 11.89], [6.43, 12.97, 9.47], [5.83, 14.4, 3.04], [10.05, 6.78, 5.35], [13.68, 10.98, 9.74], [12.57, 13.07, 8.29], [7.56, 0.22, 8.28], [7.9, 7.62, 15.05], [9.41, 11.0, 6.7], [7.86, 9.56, 2.42], [14.37, 3.88, 7.76], [1.16, 2.64, 9.38], [3.55, 8.08, 5.16], [2.39, 9.1, 10.61], [2.82, 0.86, 7.64], [0.85, 6.61, 1.86], [11.26, 10.05, 14.87], [0.52, 4.85, 5.56], [7.54, 11.24, 13.06], [0.02, 8.9, 12.0], [5.18, 6.83, 1.75], [0.37, 8.29, 7.14], [7.62, 8.06, 10.9], [14.17, 15.08, 9.3], [14.91, 0.19, 5.33], [14.13, 8.63, 4.74], [7.49, 5.91, 12.77], [0.73, 10.38, 0.39], [3.49, 5.48, 3.66], [13.18, 11.55, 4.42], [10.94, 13.46, 11.62], [0.72, 10.82, 8.08]]}}, "density": {"method": "The volume that VASP's r²SCAN+rVV10 gave after the learned potential's quench.", "known_error": "It was about 4% under the measured density in 32 chalcogenide glasses and films.", "g_per_cm3": 5.64}, "thermal_conductivity": {"method": "Calculated by the harmonic theory of Allen and Feldman, in r²SCAN+rVV10 without spin, by our plane-wave PAW DFT code. That relaxed the cell's atoms again at its volume, to 0.003 eV/Å, and found its force constants by perturbation theory, at 300 eV and Γ. They were interpolated to 4×4×4 wavevectors, with the long-ranged forces of the Born charges. A mode's diffusivity sums its couplings to the others by the heat flux, and we gave that sum's delta function a Gaussian's standard deviation of 0.28 meV, which is four spacings of the lower half of the modes. The modes have Bose–Einstein statistics, and the structure is frozen at every temperature. Anharmonicity, the long free paths of sound waves, any electrons' heat and a film's interfaces are left out.", "known_error": "It usually reads low, and it failed its check on changes. For about 35 chalcogenide glasses and films at room temperature, it gave a median of about 0.75 of the measured value, and 0.6 to 1.15 for eight in ten. Most bulk selenides read about 0.7, as did Ge₂Sb₂Te₅, the best-measured film, while one laboratory's films and two Te-rich glasses mostly read high. It followed the changes among bulk Ge–Ga–Se glasses, but among like tellurides it did worse than assuming none. Other temperatures are unchecked, and many such glasses soften or crystallise below 600 K.", "at_300_k_w_per_m_k": 0.144, "along_x_y_and_z_at_300_k_w_per_m_k": [0.157, 0.128, 0.146], "by_temperature_w_per_m_k": {"100 K": 0.134, "150 K": 0.14, "200 K": 0.142, "250 K": 0.143, "300 K": 0.144, "400 K": 0.144, "500 K": 0.144, "600 K": 0.145}}, "dielectric_response": {"method": "Perturbation theory in r²SCAN+rVV10 by our DFT code, on one shifted k-point, with the ions' part from the harmonic modes at Γ. One soft mode can dominate that part in a cell.", "known_error": "These weren't checked against measurements, and defect levels in a quenched cell's gap can inflate them. In 99 chalcogenide cells the electronic constant was a median 6% above that of a method in VASP, and the static one 9%. In this cell, the program warned that the k-points may be too few for this response.", "electronic_dielectric_constant": 15.6, "static_dielectric_constant": 34.5, "mean_born_charges_e": {"In": 3.16, "Se": -2.58, "Te": -0.37}}, "run_times": ["r²SCAN+rVV10 relaxation, perturbation theory with a field and Allen–Feldman sums in our DFT code (100 atoms): 3,980 s on 16 vCPUs (AMD EPYC)."]}